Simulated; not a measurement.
{"property": "formation energy and charge levels of a defect in a 2D semiconductor or insulator", "host": "monolayer ZrS₂ (1T)", "formula": "ZrS2", "defect": "an adatom of Bi", "symbol": "Bi_ad", "series": ["Adatoms on monolayer ZrS₂, with what is put in changing", "Monolayers with Bi as an adatom, with the host changing"], "method": "Plane-wave PAW DFT in our DFT code, on a free-standing monolayer that repeats only in its plane, with no symmetry and no vibrations. r²SCAN+rVV10 made 91 rough relaxations in a cell of 36 sites at one k-point, from different sites, remade bonds, random moves and net spins, and from the lowest neutral shapes among 120 relaxations in the learned potential PET-MAD and in another. r²SCAN+rVV10 relaxed the lowest few at each charge in the main cell of 108 sites at Γ, and HSE06, which has no dispersion here, relaxed the lowest few of those, and each charge's shape at the next. r²SCAN+rVV10 also tried HSE06's lowest. rev-vdW-DF2 relaxed only r²SCAN+rVV10's lowest, or failing that HSE06's. Each of these three functionals has its own lattice, which is held. Forces were brought under 0.025 eV/Å. The charges from −2 to +2 were tried. The screened hybrid is a single point on HSE06's structure. It is r²SCAN with a share of exact exchange that follows the sheet's calculated screening, from 9% at short range to 100% at long range. Spin–orbit coupling is only in the values that name it, which are single points with any moment along the normal. Each listed charge's lowest state in the main cell was tested by our DFT code's search for lower electronic states. A charged cell is corrected to a lone defect by our own form of the dielectric-slab correction (after Komsa and others, Phys. Rev. X 4, 031044), with r²SCAN+rVV10's static polarisabilities and the far atoms' potentials.", "lab_check_and_known_error": "This kind missed its lab check for levels, sites and ionisation energies, and passed it for the type of doping. The levels were measured by tunnelling in Mo and W dichalcogenides on substrates, while these sheets are free, and are themselves uncertain by 0.1 to 0.35 eV. With spin–orbit shifts added, HSE06's one-electron levels missed 21 measured depths by 0.30 eV on average (14% of the gap, against a mark of 10%), mostly by being shallower, and ordered 87% of clearly different pairs rightly. Its charge transition levels missed 12 by 0.29 eV (15%), the screened hybrid's by 0.27 (14%), and both ordered only 55% rightly. HSE06 had the measured type of doping in 24 of 26 cases, and the site, shape or spin in 10 of 14, some of them measured on thicker crystals, and two hosts' ionisation energies missed by 3% on average. Before doubtful measurements were set aside those were 25 of 29, 10 of 15 and, for three hosts, 6%. No formation energy was checked against a measurement. In r²SCAN+rVV10, and mostly in Mo and W dichalcogenides, a cell about twice as large moved formation energies and levels by 0.02 eV on average (under 1% of the mean energy or gap), though a shallow carrier's can move by 0.2. In that functional VASP repeated 49 formation energies to 0.02 eV on average (0.7% of their mean size), and 99 levels to under 0.01 eV (0.3% of the gap). In 59 cases from across this kind, a search with three times the starts found an HSE06 state that was over 0.1 eV lower (4% of a typical gap) at 10 of 195 charges, by up to 0.85 eV, though at none in a Mo or W dichalcogenide.", "definitions": "A defect counts as named while its guests stay near their sites and no other atom leaves its own by most of a bond. Other defects of the same atoms, such as swaps, weren't searched in full. Charge transition levels are thermodynamic, between the lowest shapes and spins found at each charge, and include the weakly screened energy of charging a sheet in vacuum. Of the band gaps, only the screened hybrid's and G₀W₀'s have that energy too, so a level just beyond another method's edge (a negative depth) can be inside a free sheet's gap. The screened hybrid's depths can be a few tenths of an eV too large, as its gap is mostly wider than G₀W₀'s and lacks spin–orbit coupling. A substrate or a dielectric would narrow the gap, and make donors and acceptors shallower. A carrier spreads over the cell if its mean weight on the outer half of the atoms is over 60% of that on all. A charge that is only such a carrier isn't counted, and a method that doesn't hold a charge has no value for its levels. A defect that is positive at mid-gap acts as a donor, and one that is negative as an acceptor, while a neutral one may still be a deep trap. There two charges are given where a level lies within 0.1 eV, and a neutral defect's spread carrier counts as given up. The screening length is 2π times the in-plane polarisability. One-electron levels are Kohn–Sham eigenvalues above that method's valence band, aligned by the far atoms with no charge correction. They're among the ten bands on either side of the last filled one, less those that spread over the cell. Without spin or spin–orbit coupling each holds two electrons. HSE06's solid reservoirs have r²SCAN+rVV10's cells, which are scaled to its own minimum unless they hold layers, chains or molecules. In a limit that is rich in one of the host's elements, the monolayer sets the other's, and no further compound is considered. A method in which the monolayer is unstable against its elements has no such limits. Heights count from the bent sheet, and nearest atoms are in Å from the defect's middle, with z along the normal. Moments are Hirshfeld's. A small v is a vacancy.", "notes": ["Bi_ad(+1) is counted, in r²SCAN+rVV10 and the runs that start from it, with a net spin of 2 μB (but nearer 0 with spin–orbit coupling, where it's free) and another shape. There: One Bi lies 2.50 Å beyond the sheet's outer plane of atoms, in line with a site of S along the normal, with 1 S at 2.55 Å. The sheet bends by 0.1 Å across the cell.", "Bi_ad(+1) has another spin within 0.05 eV in HSE06, so its spin is undecided.", "Bi_ad(+1) ended with other moments in r²SCAN+rVV10 with spin–orbit coupling than it started with.", "At the charge -2, r²SCAN+rVV10 didn't hold a further electron at the defect.", "The charge +3 wasn't tried, and may be stable too.", "In HSE06 the charge -1 is stable over less than 0.15 eV, which is within the method's error."], "host_values": {"lattice_constants_Å": {"HSE06": [3.678], "r²SCAN+rVV10": [3.678], "rev-vdW-DF2": [3.664]}, "bonds_in_HSE06_Å": {"Zr–S": [2.56]}, "band_gap_eV": {"HSE06": 2.05, "screened hybrid": 2.86, "r²SCAN+rVV10": 1.54, "rev-vdW-DF2": 1.14, "r²SCAN+rVV10 with spin–orbit coupling": 1.49, "G₀W₀ from r²SCAN, on HSE06's structure": 2.77}, "valence_band_from_the_vacuum_eV": {"HSE06": -7.11, "screened hybrid": -7.51, "r²SCAN+rVV10": -6.8, "rev-vdW-DF2": -6.59, "r²SCAN+rVV10 with spin–orbit coupling": -6.76}, "static_screening_length_in_r²SCAN+rVV10_Å": 122.3, "carriers_trapped_by_the_perfect_sheet": {"about": "In the same cells and methods, the sheet with no defect was searched for a pair of holes or of electrons that traps itself, from joined atoms and broken bonds, and in HSE06 for a single carrier, from a few distortions. A positive depth means that they are lower trapped than in the band, and a negative one that the state is metastable. No barrier to trapping was calculated, and none of this was checked against a measurement.", "states": [{"carriers": "two holes", "structure_in_HSE06": "Of the host's atoms, these have drawn together: S–S from 3.68 to 2.08 Å. Of the host's atoms, these have drawn apart: S–Zr from 2.56 to 3.67 Å (×2). The sheet bends by 0.3 Å across the cell.", "transition": "(+2/0)", "above_the_valence_band_eV": {"HSE06": -0.04, "screened hybrid": 0.24, "r²SCAN+rVV10": -0.44}}]}, "formation_energy_eV_per_formula_unit": {"HSE06": -5.29, "r²SCAN+rVV10": -5.19, "rev-vdW-DF2": -4.7}}, "formation_energy_when_neutral_eV": {"from solid Bi (R-3m)": {"HSE06": 1.87, "r²SCAN+rVV10": 1.87, "rev-vdW-DF2": 1.72}}, "energy_released_as_the_free_neutral_atom_joins_the_sheet_eV": {"HSE06": 0.43, "r²SCAN+rVV10": 0.67, "rev-vdW-DF2": 1.07}, "charge_with_the_Fermi_level_at_mid_gap": {"HSE06": "+2 or +1", "screened hybrid": "+2 or +1", "r²SCAN+rVV10": "+2 or +1", "rev-vdW-DF2": "+2 or +1"}, "charges_stable_within_the_gap": {"HSE06": [2, 1, 0, -1], "screened hybrid": [2, 1, 0, -1]}, "charge_transition_levels": [{"transition": "(+2/+1)", "caution": "Some of these results are doubtful; see the notes after them.", "from_the_vacuum_eV": {"HSE06": -6.06, "screened hybrid": -6.04, "r²SCAN+rVV10": -6.07, "rev-vdW-DF2": -5.97, "r²SCAN+rVV10 with spin–orbit coupling": -6.36}, "above_the_valence_band_eV": {"HSE06": 1.04, "screened hybrid": 1.47, "r²SCAN+rVV10": 0.73, "rev-vdW-DF2": 0.63, "r²SCAN+rVV10 with spin–orbit coupling": 0.4}, "below_the_conduction_band_eV": {"HSE06": 1.01, "screened hybrid": 1.39, "r²SCAN+rVV10": 0.8, "rev-vdW-DF2": 0.51, "r²SCAN+rVV10 with spin–orbit coupling": 1.1}, "notes_on_the_results": {"caution": ["At the charge +1, r²SCAN+rVV10 has another shape or spin than HSE06, and rev-vdW-DF2 starts from that."]}}, {"transition": "(+1/0)", "caution": "Some of these results are doubtful; see the notes after them.", "from_the_vacuum_eV": {"HSE06": -5.55, "screened hybrid": -5.64, "r²SCAN+rVV10": -5.58, "rev-vdW-DF2": -5.89, "r²SCAN+rVV10 with spin–orbit coupling": -5.48}, "above_the_valence_band_eV": {"HSE06": 1.56, "screened hybrid": 1.87, "r²SCAN+rVV10": 1.22, "rev-vdW-DF2": 0.71, "r²SCAN+rVV10 with spin–orbit coupling": 1.28}, "below_the_conduction_band_eV": {"HSE06": 0.5, "screened hybrid": 0.99, "r²SCAN+rVV10": 0.32, "rev-vdW-DF2": 0.43, "r²SCAN+rVV10 with spin–orbit coupling": 0.22}, "notes_on_the_results": {"caution": ["At the charge +1, r²SCAN+rVV10 has another shape or spin than HSE06, and rev-vdW-DF2 starts from that."]}}, {"transition": "(0/-1)", "from_the_vacuum_eV": {"HSE06": -5.08, "screened hybrid": -5.05, "r²SCAN+rVV10": -5.08, "rev-vdW-DF2": -5.3, "r²SCAN+rVV10 with spin–orbit coupling": -4.94}, "above_the_valence_band_eV": {"HSE06": 2.03, "screened hybrid": 2.45, "r²SCAN+rVV10": 1.72, "rev-vdW-DF2": 1.29, "r²SCAN+rVV10 with spin–orbit coupling": 1.82}, "below_the_conduction_band_eV": {"HSE06": 0.03, "screened hybrid": 0.41, "r²SCAN+rVV10": -0.19, "rev-vdW-DF2": -0.15, "r²SCAN+rVV10 with spin–orbit coupling": -0.33}}], "agreement_of_the_methods": "HSE06, r²SCAN+rVV10 and rev-vdW-DF2 agree on the sign of the formation energy from the elements, and span 0.15 eV, or 8% of the largest. HSE06, screened hybrid, r²SCAN+rVV10 and rev-vdW-DF2 agree on its charge at mid-gap, though a level lies close to there. From the vacuum, the 4 functionals' (+2/+1) levels span 0.10 eV, or 5% of HSE06's gap. From the vacuum, the 4 functionals' (+1/0) levels span 0.34 eV, or 17% of HSE06's gap. From the vacuum, the 4 functionals' (0/-1) levels span 0.25 eV, or 12% of HSE06's gap.", "states": [{"charge": 2, "method": "HSE06", "net_spin_μB": 1, "structure": "One Bi lies 1.86 Å beyond the sheet's outer plane of atoms, bridging two atoms, with 2 S at 2.56 Å and 1 Zr at 3.68 Å. The sheet bends by 0.2 Å across the cell.", "largest_moments_μB": ["Bi 0.79"], "Bader_charges_e": ["Bi +1.09"], "one_electron_levels_in_the_gap_eV": {"HSE06": ["0.34: up, filled, 62% on Bi, 31% on S, 7% on Zr", "1.97: down, empty, 42% on Zr, 35% on S, 23% on Bi"], "r²SCAN+rVV10 with spin–orbit coupling": ["0.16: filled", "1.04: empty"]}, "charge_correction_eV": 2.13, "nearest_atoms": ["Bi 0.00 0.00 3.14", "S 1.76 -0.21 1.29", "S -1.76 -0.21 1.29", "S 0.00 2.91 1.24", "Zr 0.00 0.94 -0.42", "S 0.00 -3.33 1.29"]}, {"charge": 1, "method": "HSE06", "net_spin_μB": 0, "structure": "One Bi lies 1.78 Å beyond the sheet's outer plane of atoms, bridging two atoms, with 2 S at 2.58 Å and 1 Zr at 3.06 Å.", "Bader_charges_e": ["Bi +0.77"], "one_electron_levels_in_the_gap_eV": {"HSE06": ["0.81: filled, 45% on Bi, 32% on S, 23% on Zr"], "r²SCAN+rVV10 with spin–orbit coupling": ["0.29 (×2): filled"]}, "charge_correction_eV": 0.59, "nearest_atoms": ["Bi 0.00 0.00 3.29", "S 1.88 -0.49 1.61", "S -1.88 -0.49 1.61", "Zr 0.00 0.88 0.36", "S 0.00 3.12 1.52"], "next_states_found": [{"higher_by_eV": {"HSE06": 0.0}, "net_spin_μB": 2, "structure": "One Bi lies 2.53 Å beyond the sheet's outer plane of atoms, in line with a site of S along the normal, with 1 S at 2.55 Å."}]}, {"charge": 0, "method": "HSE06", "net_spin_μB": 1, "structure": "One Bi lies 1.97 Å beyond the sheet's outer plane of atoms, with 1 S at 2.53 Å and 1 Zr at 3.08 Å. The sheet bends by 0.2 Å across the cell.", "largest_moments_μB": ["Bi 0.86"], "Bader_charges_e": ["Bi +0.43"], "one_electron_levels_in_the_gap_eV": {"HSE06": ["0.86: up, filled, 41% on Bi, 31% on S, 28% on Zr", "0.91: up, filled, 71% on Bi, 22% on S, 7% on Zr", "1.03: down, filled, 36% on Bi, 33% on Zr, 30% on S"], "r²SCAN+rVV10 with spin–orbit coupling": ["0.32: filled", "0.55: filled", "1.17: filled"]}, "nearest_atoms": ["Bi 0.00 0.00 3.56", "S 1.43 -0.82 1.64", "Zr -0.65 0.38 0.56", "S -0.65 2.72 1.64", "S -2.68 -0.80 1.64"], "next_states_found": [{"higher_by_eV": {"HSE06": 0.21}, "net_spin_μB": 3, "structure": "One Bi lies 2.56 Å beyond the sheet's outer plane of atoms, in line with a site of S along the normal, with 1 S at 2.57 Å."}, {"higher_by_eV": {"HSE06": 0.23}, "net_spin_μB": 1, "structure": "One Bi lies 2.51 Å beyond the sheet's outer plane of atoms, in line with a site of S along the normal, with 1 S at 2.54 Å. Its moments are opposed (a broken-symmetry state), so this isn't a true gap between multiplets."}]}, {"charge": -1, "method": "HSE06", "net_spin_μB": 0, "structure": "One Bi lies 1.40 Å beyond the sheet's outer plane of atoms, with 2 S at 2.52 and 2.96 Å and 2 Zr at 2.97 and 3.12 Å. The sheet bends by 0.4 Å across the cell.", "Bader_charges_e": ["Bi +0.22"], "one_electron_levels_in_the_gap_eV": {"HSE06": ["0.79: filled, 35% on S, 34% on Zr, 31% on Bi", "0.90: filled, 36% on Bi, 32% on S, 32% on Zr"], "r²SCAN+rVV10 with spin–orbit coupling": ["0.38 (×2): filled", "0.93 (×2): filled"]}, "charge_correction_eV": 0.37, "nearest_atoms": ["Bi 0.00 0.00 3.18", "S 1.72 1.28 1.86", "Zr 1.20 -1.13 0.72", "S -0.91 -2.48 1.83", "Zr -0.58 1.90 0.77", "S -2.81 0.84 1.79"], "next_states_found": [{"higher_by_eV": {"HSE06": 0.39}, "net_spin_μB": 0, "structure": "One Bi lies 1.82 Å beyond the sheet's outer plane of atoms, bridging two atoms, with 2 S at 2.56 and 2.79 Å and 1 Zr at 3.06 Å."}]}], "lowest_neutral_shapes_of_the_search": [{"method": "r²SCAN+rVV10, roughly, in the small cell", "above_the_lowest_eV": 0.0, "net_spin_μB": 1, "structure": "One Bi lies 1.96 Å beyond the sheet's outer plane of atoms, with 1 S at 2.53 Å and 1 Zr at 3.11 Å."}, {"method": "r²SCAN+rVV10, roughly, in the small cell", "above_the_lowest_eV": 0.17, "net_spin_μB": 3, "structure": "One Bi lies 2.63 Å beyond the sheet's outer plane of atoms, in line with a site of S along the normal, with 1 S at 2.64 Å."}, {"method": "r²SCAN+rVV10, roughly, in the small cell", "above_the_lowest_eV": 0.24, "net_spin_μB": 1, "structure": "One Bi lies 2.37 Å beyond the sheet's outer plane of atoms, leaning from its nearest atom, with 1 S at 2.54 Å."}, {"method": "r²SCAN+rVV10, roughly, in the small cell", "above_the_lowest_eV": 0.51, "net_spin_μB": 1, "structure": "One Bi lies 1.31 Å beyond the sheet's outer plane of atoms, with 3 S at 2.59, 2.77 and 2.96 Å and 2 Zr at 3.03 and 3.22 Å."}], "run_times": ["r²SCAN+rVV10 single point in our DFT code (36 atoms): 11 s on 4 vCPUs (AMD EPYC).", "r²SCAN+rVV10 rough relaxations of the search, up to eight in turn, in our DFT code, 19 runs (37 atoms): 92 to 3,272 s each on 4 vCPUs (AMD EPYC, Intel Xeon).", "relaxations with a learned potential, and not DFT (37 atoms): 15 s on one shared H100.", "relaxations with the learned potential PET-MAD, and not DFT (37 atoms): 71 s on 16 vCPUs (Intel Xeon).", "r²SCAN+rVV10 single point in our DFT code, 6 runs (108 to 109 atoms): 29 to 197 s each on 16 vCPUs (AMD EPYC, Intel Xeon).", "r²SCAN+rVV10 relaxation in our DFT code, 11 runs (109 atoms): 118 to 621 s each on 16 vCPUs (AMD EPYC, AMD EPYC 9755, Intel Xeon).", "HSE06 single point in our DFT code (108 atoms): 15 s on one H200.", "HSE06 relaxation in our DFT code, 14 runs (109 atoms): 140 to 1,190 s each on 16 vCPUs (AMD EPYC, AMD EPYC 9755, Intel Xeon).", "HSE06 search for a lower electronic state in our DFT code, 5 runs (109 atoms): 27 to 46 s each on one H100.", "r²SCAN+rVV10 search for a lower electronic state in our DFT code, 6 runs (109 atoms): 172 to 716 s each on 16 vCPUs (AMD EPYC, Intel Xeon).", "screened hybrid single point in our DFT code (108 atoms): 24 s on one H100.", "screened hybrid single point with a search for a lower electronic state in our DFT code, 4 runs (109 atoms): 41 to 97 s each on one H100.", "rev-vdW-DF2 single point in our DFT code (108 atoms): 21 s on 16 vCPUs (AMD EPYC).", "rev-vdW-DF2 relaxation with a search for a lower electronic state in our DFT code, 4 runs (109 atoms): 106 to 612 s each on 16 vCPUs (AMD EPYC, Intel Xeon).", "r²SCAN+rVV10 spin–orbit single point in our DFT code (108 atoms): 16 s on one H200.", "r²SCAN+rVV10 spin–orbit single point with a search for a lower electronic state in our DFT code, 4 runs (109 atoms): 20 to 87 s each on one H100."]}